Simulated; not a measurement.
{"material": "amorphous SiO₂/largely crystalline HfO₂ with an oxide layer of Sm, at 3.6×10¹⁴ cations/cm²", "family": "thinner and thicker dipole layers between amorphous silica and largely crystalline hafnia", "design": {"dopant": "Sm", "codopant": null, "share": 50, "cations": 4}, "added_cations_1e14_per_cm2": {"Sm": 3.63}, "method": "Learned potentials made this structure. NEP89 quenched the two films, and PET-MAD relaxed them, and then, with every mass set to 25 u, melted the middle of the stack at 5000 K, held it at 3200 K for 4.5 ps, cooled it to 1400 K in 9 ps and then to 100 K, and relaxed it. r²SCAN in our DFT code at 500 eV (PAW, Γ point, dipole correction) then relaxed it for up to 12 steps, towards 0.12 eV/Å. Atoms tagged 0 stayed where the potentials put them, and those tagged 2 moved as one body. The undoped stacks' and crystalline oxides' values were calculated beforehand in our DFT code, with the same PAW files. A threshold shift is the vacuum step of a blank, which is the same stack with a layer of HfO₂, less this stack's. The learned potential is poor for open 4f shells, so it melted Y in place of Sm, and only the DFT relaxation tells the two apart. There Sm is trivalent, with its 4f electrons held in the core, so their levels are left out of the gap. The blank's layer has as many cations as this one. What HSE06 adds to the blank is taken from a blank with eight. No cell was tested for whether bonds still join the silica to the hafnia.", "check_against_measurements": "At this dose the method failed its check. With La, Al and Y, mean shifts from the blank were 0.165 V off, where predicting no shift gives 0.166, though the three came out in the measured order. From the stack with no layer, which wasn't the check's zero, they were 0.05 V off. The measured values were interpolated or scaled from other doses, and the other elements and quantities are unchecked at this one. No measured shift was compared for Sm.", "limits": "There is no silicon channel, gate metal or fixed charge, and the layer was put at the interface by hand. The potentials have no explicit long-range electrostatics. PET-MAD's energies favour large dipoles more than r²SCAN's do, so it probably exaggerates differences between layers. The slab's free faces can set its gap. The melt's height is fixed by an assumed volume for each oxide, which the added thickness mostly repeats.", "note": "This is one small glass. Its step scatters from glass to glass by 0.6 to 1.2 V, depending on the layer, so only the mean of many is a prediction. A state's shares are as our DFT code divides it among the atoms, and another division would give other shares.", "caution": "Some of these results are doubtful; see the notes after them.", "zero_of_the_shifts": "The blank only adds HfO₂ to HfO₂, which should shift nothing, yet its vacuum step lies 0.21 ± 0.05 V from that of the stack with no layer, for an unknown cause. So the zero of these shifts is unsure by about that much, and those from the blank were mostly more negative than the measured ones.", "threshold_shift_of_all_cells_V": {"mean": -0.344, "standard_error": 0.074, "cells": 128, "mean_from_the_stack_with_no_layer": -0.13}, "r2SCAN": {"vacuum_step_hafnia_less_silica_eV": -0.74, "slab_gap_eV": 3.664, "highest_filled_state_shares": {"Si": 0.0, "O": 0.95, "Hf": 0.05, "Sm": 0.0}, "lowest_empty_state_shares": {"Si": 0.0, "O": 0.45, "Hf": 0.55, "Sm": 0.0}, "threshold_shift_V": -1.429, "largest_force_left_eV_per_angstrom": 0.119, "dopants": {"Sm": {"effective_coordination_number": 5.63, "oxygen_bond_angstrom": 2.376, "share_of_its_oxygens_on_Si": 0.52, "share_of_its_oxygens_on_Hf": 0.62}}, "Si_O_Si_bridges": 41, "oxygens_on_one_Si": 15, "O_O_bonds": 0}, "structure_from_the_learned_potentials": {"cell_angstrom": [10.5, 10.5, 28.0], "elements": "Si Si O O Si O Si O Si Si O O O O O O Si O O Si O O Si O O O O O Si O O O O Si O O Si Si O O Si O Si Si O O Si Si O O O O O O Si O O O O O O O Si O O Si O Si Si O O Si O O O O O O Hf O Hf O O O Hf O O O O O O O Hf O O Hf O O O Hf O Hf Hf Hf Hf O Hf O Hf Hf O Hf O O O O O Hf O O Hf Hf O O Hf Hf O O O O O O O O O Hf Hf O O O Hf O Hf Hf O Sm O O Sm O Sm O Sm O", "tags": "0101000011100001110111100100111111100110000111000101011000111001111011102221111221112111112212221111212212212112212121122121211112111222112111121111111111", "positions_angstrom": [[4.026, 0.804, 6.089], [8.083, 3.083, 12.15], [7.85, 9.579, 5.243], [3.791, 7.812, 13.492], [6.425, 9.243, 6.001], [7.815, 1.216, 8.457], [9.622, 6.257, 5.918], [5.628, 2.714, 8.736], [3.656, 6.185, 13.433], [2.686, 2.66, 10.579], [10.229, 4.436, 9.63], [0.784, 2.546, 5.398], [5.471, 4.987, 5.449], [0.204, 5.222, 5.218], [9.85, 6.064, 7.537], [5.821, 5.144, 9.658], [6.828, 1.978, 9.558], [1.874, 9.813, 9.328], [6.724, 6.075, 7.51], [6.482, 6.518, 9.062], [8.703, 8.152, 12.079], [3.666, 3.841, 10.115], [0.167, 4.306, 11.185], [9.876, 7.841, 5.571], [8.093, 5.905, 5.409], [2.473, 6.01, 14.52], [2.8, 4.302, 5.337], [1.184, 4.244, 7.411], [6.469, 5.607, 13.301], [6.008, 0.994, 10.58], [1.665, 6.046, 9.345], [2.12, 1.941, 9.264], [3.47, 4.097, 17.03], [4.814, 4.084, 9.003], [7.67, 2.933, 10.562], [3.598, 0.368, 7.622], [8.024, 10.09, 8.366], [1.885, 6.463, 10.924], [4.931, 5.307, 13.876], [4.524, 2.376, 5.933], [1.084, 0.961, 5.701], [5.212, 10.276, 5.617], [9.383, 9.387, 5.813], [8.74, 8.074, 10.462], [9.47, 3.975, 12.176], [1.269, 1.612, 16.514], [1.238, 4.073, 5.799], [2.177, 0.593, 8.411], [4.113, 4.438, 7.59], [1.381, 2.943, 18.557], [6.049, 7.687, 5.602], [3.23, 5.983, 11.795], [2.629, 0.649, 5.221], [8.137, 9.498, 9.869], [2.206, 2.939, 17.127], [6.734, 9.429, 7.603], [9.28, 9.691, 7.418], [1.032, 0.646, 7.289], [5.438, 7.682, 9.377], [1.436, 3.311, 11.381], [2.1, 8.073, 11.074], [10.432, 10.447, 5.12], [4.257, 4.004, 6.033], [6.233, 2.854, 18.095], [5.436, 1.611, 13.28], [0.949, 9.17, 10.49], [10.311, 8.103, 9.963], [0.467, 5.274, 8.431], [4.986, 1.0, 11.835], [7.945, 6.851, 9.752], [3.525, 1.587, 11.448], [6.55, 6.152, 5.916], [5.392, 9.692, 22.068], [7.857, 8.273, 20.726], [2.842, 9.816, 22.182], [0.416, 8.515, 13.639], [7.302, 9.809, 14.436], [0.021, 1.108, 20.095], [2.55, 10.404, 16.861], [10.365, 9.844, 22.224], [9.693, 1.269, 21.872], [3.126, 7.984, 16.563], [0.121, 8.121, 20.159], [1.173, 4.231, 16.531], [9.46, 4.607, 21.739], [0.72, 6.972, 15.877], [6.338, 4.854, 16.423], [0.941, 9.476, 16.063], [6.305, 8.166, 16.597], [0.077, 4.738, 20.063], [2.953, 6.474, 22.109], [7.881, 4.421, 20.555], [5.282, 1.104, 18.103], [0.457, 2.932, 22.018], [8.326, 6.299, 22.199], [6.613, 9.878, 20.498], [6.172, 6.652, 12.127], [8.818, 1.05, 16.294], [5.336, 4.747, 20.124], [2.438, 5.942, 16.691], [5.421, 1.217, 20.263], [4.849, 8.029, 17.942], [4.096, 8.156, 21.62], [1.786, 2.928, 20.492], [7.728, 9.808, 16.513], [2.609, 8.183, 20.206], [1.498, 9.879, 20.575], [6.556, 6.349, 18.524], [4.148, 0.969, 21.872], [10.221, 1.092, 17.856], [1.252, 6.382, 18.322], [9.518, 7.948, 21.776], [0.266, 6.359, 22.08], [5.306, 8.224, 19.946], [2.687, 4.721, 20.265], [6.001, 0.759, 16.189], [5.674, 1.66, 22.88], [5.25, 4.674, 18.067], [9.202, 6.566, 18.062], [8.544, 2.879, 22.58], [6.822, 6.248, 20.682], [10.221, 4.721, 17.929], [7.932, 0.789, 21.151], [9.262, 2.903, 18.06], [4.216, 4.856, 21.774], [7.631, 6.435, 16.664], [8.887, 8.08, 15.976], [4.917, 9.939, 12.307], [7.062, 4.104, 12.934], [3.373, 2.933, 21.943], [9.277, 9.73, 17.952], [3.957, 6.258, 18.094], [0.628, 5.807, 11.746], [5.445, 6.685, 22.056], [2.626, 1.065, 20.351], [1.58, 6.383, 20.511], [5.397, 10.456, 14.365], [4.093, 9.891, 18.106], [5.905, 4.212, 22.56], [3.456, 1.748, 17.385], [2.07, 8.323, 14.724], [3.432, 10.088, 15.006], [0.01, 8.141, 17.524], [6.734, 2.726, 21.641], [6.727, 10.176, 18.464], [9.251, 10.143, 12.965], [8.402, 1.674, 12.832], [8.961, 4.838, 16.258], [7.734, 3.005, 16.395], [1.289, 9.975, 18.479], [9.66, 6.854, 14.09], [0.316, 10.25, 11.458], [4.731, 7.984, 11.337], [7.507, 6.263, 14.403]]}, "structure_after_r2SCAN": {"cell_angstrom": [10.5, 10.5, 28.0], "elements": "Si Si O O Si O Si O Si Si O O O O O O Si O O Si O O Si O O O O O Si O O O O Si O O Si Si O O Si O Si Si O O Si Si O O O O O O Si O O O O O O O Si O O Si O Si Si O O Si O O O O O O Hf O Hf O O O Hf O O O O O O O Hf O O Hf O O O Hf O Hf Hf Hf Hf O Hf O Hf Hf O Hf O O O O O Hf O O Hf Hf O O Hf Hf O O O O O O O O O Hf Hf O O O Hf O Hf Hf O Sm O O Sm O Sm O Sm O", "tags": "0101000011100001110111100100111111100110000111000101011000111001111011102221111221112111112212221111212212212112212121122121211112111222112111121111111111", "positions_angstrom": [[4.026, 0.804, 6.089], [8.021, 3.017, 12.137], [7.85, 9.579, 5.243], [3.793, 7.676, 13.445], [6.425, 9.243, 6.001], [7.815, 1.216, 8.457], [9.622, 6.257, 5.918], [5.628, 2.714, 8.736], [3.535, 6.076, 13.231], [2.652, 2.72, 10.563], [10.189, 4.402, 9.58], [0.784, 2.546, 5.398], [5.471, 4.987, 5.449], [0.204, 5.222, 5.218], [9.85, 6.064, 7.537], [5.838, 5.122, 9.636], [6.81, 1.937, 9.556], [1.813, 9.874, 9.401], [6.724, 6.075, 7.51], [6.494, 6.496, 9.037], [8.517, 8.075, 12.056], [3.628, 3.897, 10.083], [0.072, 4.274, 11.139], [9.876, 7.841, 5.571], [8.093, 5.905, 5.409], [2.278, 5.838, 14.206], [2.8, 4.302, 5.337], [1.184, 4.244, 7.411], [6.2, 5.454, 13.015], [5.944, 1.032, 10.614], [1.582, 6.123, 9.306], [2.151, 1.957, 9.246], [3.112, 3.632, 16.567], [4.808, 4.08, 8.998], [7.806, 2.755, 10.542], [3.598, 0.368, 7.622], [8.024, 10.09, 8.366], [1.678, 6.532, 10.881], [4.704, 5.052, 13.58], [4.524, 2.376, 5.933], [1.084, 0.961, 5.701], [5.212, 10.276, 5.617], [9.383, 9.387, 5.813], [8.651, 8.096, 10.466], [9.371, 3.995, 12.171], [0.957, 1.184, 16.083], [1.238, 4.073, 5.799], [2.177, 0.593, 8.411], [4.113, 4.438, 7.59], [0.955, 2.513, 18.12], [6.049, 7.687, 5.602], [3.042, 5.985, 11.627], [2.629, 0.649, 5.221], [8.062, 9.508, 9.865], [1.845, 2.507, 16.718], [6.734, 9.429, 7.603], [9.28, 9.691, 7.418], [1.032, 0.646, 7.289], [5.439, 7.674, 9.159], [1.364, 3.333, 11.348], [1.944, 8.118, 11.104], [10.432, 10.447, 5.12], [4.257, 4.004, 6.033], [5.881, 2.387, 17.605], [5.355, 1.266, 13.351], [0.819, 9.262, 10.548], [10.229, 8.161, 9.981], [0.467, 5.274, 8.431], [4.874, 0.979, 11.832], [7.936, 6.84, 9.728], [3.486, 1.747, 11.524], [6.55, 6.152, 5.916], [4.953, 9.174, 21.661], [7.419, 7.755, 20.318], [2.404, 9.298, 21.774], [0.246, 8.186, 13.326], [6.949, 9.342, 14.114], [-0.409, 0.65, 19.68], [2.193, 9.993, 16.62], [9.926, 9.326, 21.817], [9.255, 0.751, 21.464], [2.692, 7.638, 16.359], [-0.327, 7.597, 19.733], [0.816, 3.803, 16.093], [9.022, 4.089, 21.331], [0.403, 6.598, 15.539], [5.999, 4.411, 15.958], [0.526, 9.138, 15.732], [5.907, 7.704, 16.204], [-0.374, 4.209, 19.642], [2.515, 5.955, 21.702], [7.443, 3.903, 20.147], [4.939, 0.666, 17.729], [0.018, 2.414, 21.61], [7.888, 5.781, 21.792], [6.175, 9.359, 20.091], [5.916, 6.554, 11.898], [8.59, 0.412, 15.689], [4.894, 4.236, 19.692], [2.059, 5.506, 16.335], [4.983, 0.699, 19.855], [4.458, 7.58, 17.562], [3.658, 7.638, 21.212], [1.348, 2.41, 20.085], [7.34, 9.309, 16.212], [2.171, 7.664, 19.798], [1.06, 9.361, 20.168], [6.19, 5.842, 18.12], [3.71, 0.451, 21.465], [9.849, 0.602, 17.373], [0.863, 5.863, 17.942], [9.08, 7.43, 21.369], [-0.172, 5.841, 21.673], [4.885, 7.684, 19.556], [2.248, 4.203, 19.857], [5.672, 0.236, 15.866], [5.236, 1.142, 22.472], [4.924, 4.183, 17.607], [8.839, 6.053, 17.679], [8.105, 2.361, 22.173], [6.384, 5.73, 20.274], [9.822, 4.194, 17.486], [7.494, 0.271, 20.743], [8.864, 2.366, 17.442], [3.778, 4.338, 21.366], [7.289, 5.969, 16.283], [8.561, 7.67, 15.694], [4.554, 9.894, 12.035], [6.82, 3.979, 12.646], [2.934, 2.415, 21.535], [8.876, 9.307, 17.638], [3.621, 5.775, 17.63], [0.445, 5.809, 11.666], [5.006, 6.167, 21.648], [2.188, 0.546, 19.943], [1.141, 5.865, 20.103], [5.04, 9.88, 14.093], [3.742, 9.456, 17.814], [5.466, 3.694, 22.152], [3.082, 1.326, 17.15], [1.791, 8.026, 14.48], [3.045, 9.761, 14.776], [-0.387, 7.684, 17.2], [6.295, 2.208, 21.233], [6.337, 9.667, 18.094], [9.16, 10.006, 13.299], [8.26, 1.789, 13.136], [8.632, 4.417, 15.764], [7.357, 2.485, 15.569], [0.873, 9.478, 18.117], [9.429, 6.426, 13.714], [0.16, 10.298, 11.539], [4.472, 7.94, 11.022], [7.201, 6.057, 14.127]]}, "notes_on_the_results": {"known_limit": "Where our DFT code holds a lanthanide's 4f shell in the core, it uses pslibrary's PAW files with an added f projector. That projector was set by agreement with VASP, so a repeat in VASP isn't wholly independent. "}, "run_times": ["melt and quench of 2 cells with the learned potential PET-MAD, 64 runs (154 atoms): 2,962 to 6,970 s each on 4 vCPUs (AMD EPYC).", "r²SCAN relaxation in our DFT code, 128 runs (154 atoms): 125 to 928 s each on 16 vCPUs (AMD EPYC, Intel Xeon).", "HSE06 single point in our DFT code, 4 runs (154 atoms): 391 to 704 s each on 16 vCPUs (AMD EPYC, Intel Xeon)."]}